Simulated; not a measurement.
{"formula": "HgCd3Te4", "space_group": "P-43m", "property": "pair of antisites", "of": {"defect": "Cd and Hg on each other's sites", "charge": 0}, "method": {"name": "r²SCAN+rVV10 supercell, relaxed in a fixed cell", "program": "dft", "known_error": "It wasn't checked against measurement; in seven tests a larger cell changed it by up to 0.34 eV, and may change it by more where the two atoms aren't neighbours or leave their sites."}, "notes": ["Two nearby atoms of unlike elements, from among Cd, Hg and Te, were exchanged in a supercell of 64 atoms that repeats every 13.0 Å, and all atoms were relaxed in the fixed cell.", "Only the neutral defect was calculated, though in a crystal with a gap a charged one may cost less.", "The values leave out spin–orbit coupling.", "The remaining notes are on the crystal's structure and ground state.", "The ground state's two gaps alone don't show whether spin–orbit coupling has inverted the bands.", "Without spin–orbit coupling, a narrow gap in r²SCAN+rVV10 of a compound of Sb, Te, Hg or Tl can be too wide as well as too narrow.", "With spin–orbit coupling a gap in r²SCAN+rVV10 is usually too narrow, unless the bands are inverted, so it needn't be nearer the real one than the gap without."], "caution": "Some of these results are doubtful; see the notes after them.", "structure": {"cell": {"a": 6.519}, "sites": [["Hg", "1a", 0, 0, 0], ["Cd", "3c", 0, 0.5, 0.5], ["Te", "4e", 0.2506, 0.2506, 0.2506]], "relaxed_in": "r²SCAN+rVV10", "starting_structure": "an ordered model of a disordered alloy, made by putting other elements into a structure from the Materials Project or the Crystallography Open Database and relaxing it with the learned potential PET-OMat"}, "values": {"energy_to_exchange_two_nearby_atoms_eV": -0.01}, "ground_state": {"method": "r²SCAN+rVV10", "program": "dft", "energy_above_hull_meV_per_atom": 4, "magnetic_order": "none"}, "notes_on_the_results": {"notes": ["The cheapest pair is Cd–Hg (4.61 Å), whose exchange takes −0.01 eV. Since that is below zero, the crystal is lower with some atoms exchanged than in this order.", "The mean distance to the atoms that were nearest to each site goes from 2.82 to 2.83 Å with Hg on Cd's site (4 Te) and from 2.83 to 2.82 Å with Cd on Hg's site (4 Te).", "The crystal's gap in r²SCAN+rVV10 is 0.71 eV, and the swap leaves no level deep in it, and no free electrons or holes.", "A learned potential (PET-OMat) gave DFT its first guess, and found no other low minimum by pushing the atoms around this pair, leaving aside any in which it goes back. Further pairs were relaxed only with that potential, which puts Hg–Te (2.83 Å) and Cd–Te (2.82 Å) higher, though it can misrank them."]}, "run_times": {"this_property": ["The learned potential PET-OMat, relaxations of a supercell with an antisite pair (64 atoms, 3 defect positions): 36 s on 16 vCPUs (AMD EPYC).", "r²SCAN+rVV10 relaxation in a fixed cell, 2 runs (64 atoms, 4 k-points): 28 s (3 steps) and 41 s (4 steps) on 16 vCPUs (AMD EPYC).", "r²SCAN+rVV10 single point, 3 runs (64 atoms): from 45 s (4 k-points, spin-polarised) to 2.6 min (3×3×3 k-mesh) on 16 vCPUs (AMD EPYC), summing to 4.3 min.", "r²SCAN+rVV10 single point, 2 runs (8 atoms): 6 s (32 k-points) and 11 s (6×6×6 k-mesh) on 4 vCPUs (AMD EPYC).", "Together these used 98 vCPU-minutes.", "Its runs, timed or not, include those on the perfect crystal."]}}